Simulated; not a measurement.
{"formula": "BaMgIrSi", "space_group": "P4/nmm", "property": "orbital make-up of the electronic states", "method": {"name": "r²SCAN, with Löwdin's projections of the states", "program": "our DFT code", "known_error": "In our tests on 61 crystals, our DFT code and VASP agreed within 0.05 eV on a centre and 1 point on a share nine times in ten, but another choice of orbitals often changes a share by 10 to 60% of itself, and typically moves a centre by 0.1 eV, or by 0.3 for an early metal's d and 0.7 for a metal's p."}, "notes": ["Our DFT code projects the states on free atoms' orbitals, made orthogonal by Löwdin's method, and our own script averages over energy, so counts and shares are approximate.", "A shell's centre is the mean energy of the middle 80% of its filled states, over all its element's atoms, and its marks are the means around their 10% and 90% points. Its count includes its share of the bonds, so a formally empty shell has one too.", "Energies are from the Fermi level, and states are counted down to −12 eV, or −17 for Ba 5p and Si 3p. A shell may have gaps between its marks, so its centre is a mean and needn't be a level. Weight in a distant band can pull a mark far out, and the centre too.", "Densities of states are of both spins, and are converged to about 5%, except beside narrow peaks and in dips. Those at the Fermi level are averaged over about 0.1 eV, so beside a steep edge they take in its tail.", "The empty d shell of Ba is projected on for the shares, and not for the counts.", "The d shell of Ba is wide enough to take in part of the neighbours' states, so its weight at the Fermi level can be too high.", "These states are calculated without spin–orbit coupling, which would split Ba 5p and Ir 5d."], "caution": "Some of these results are doubtful; see the notes after them.", "values": {"filled_shells": {"Ba 5p": {"electrons_per_atom": 6.0, "centre_eV": -14.01, "lower_mark_eV": -14.3, "upper_mark_eV": -13.7}, "Ir 5d": {"electrons_per_atom": 8.2, "centre_eV": -3.35, "lower_mark_eV": -6.0, "upper_mark_eV": -1.4}, "Si 3p": {"electrons_per_atom": 3.2, "centre_eV": -3.4, "lower_mark_eV": -6.6, "upper_mark_eV": -0.7}}, "states_at_the_fermi_level_per_eV_per_atom": 0.36, "mean_states_per_eV_per_atom_in_ranges_from_the_fermi_level": {"−1.5 to 0 eV": 0.53, "−0.3 to 0 eV": 0.49, "0 to 0.3 eV": 0.29, "0 to 1.5 eV": 0.52}, "shares_at_the_fermi_level_percent": {"Ba 5d": 38, "Ir 5d": 11, "Si 3p": 11, "the rest": 40}, "states_at_the_fermi_level_per_eV_per_atom_of_its_element": {"Ba 5d": 0.55, "Ir 5d": 0.17, "Si 3p": 0.16}}, "structure": {"origin_choice": 2, "cell": {"a": 4.122, "c": 12.938}, "sites": [["Ba", "2c", 0.25, 0.25, 0.2732], ["Mg", "2a", 0.75, 0.25, 0], ["Ir", "2b", 0.75, 0.25, 0.5], ["Si", "2c", 0.25, 0.25, 0.5928]], "relaxed_in": "r²SCAN", "starting_structure": "a calculated one from the Alexandria database"}, "ground_state": {"method": "r²SCAN", "program": "our DFT code", "energy_above_hull_meV_per_atom": 104, "magnetic_order": "none"}, "notes_on_the_results": {"notes": ["Within 1.5 eV of the Fermi level the density of states, per eV and atom and averaged over about 0.1 eV, is highest (0.89) at the lower end of that range. Within 1.5 eV of the Fermi level it is lowest (0.28) at +0.20 eV.", "The rest of the states lies in shells that aren't named, such as most elements' outer s, or in no orbital, as between the atoms. At the Fermi level it is so large that the named shells are a poor description. Most metals' empty p shells aren't projected on, so their neighbours' counts and shares take in part of that weight."]}, "run_times": {"this_property": ["Our DFT code, r²SCAN single point with density of states, 2 runs (8 atoms, 243 k-points, 1,280-point k-mesh for the density of states): 19 to 20 s each on 16 vCPUs (Intel Xeon).", "Of these, the runs added for the analysis of the shells (methods run: r²SCAN) used 5.1 vCPU-minutes.", "Of these, the runs added for the analysis of the Fermi level (methods run: r²SCAN) used 5.3 vCPU-minutes.", "A calculation may also rest on runs that weren't added for it."]}}